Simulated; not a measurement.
{"formula": "RbSmS2", "space_group": "R-3m", "property": "orbital make-up of the electronic states", "method": {"name": "r²SCAN+rVV10, with Löwdin's projections of the states", "program": "our DFT code", "known_error": "In our tests on 61 crystals, our DFT code and VASP agreed within 0.05 eV on a centre and 1 point on a share nine times in ten, but another choice of orbitals often changes a share by 10 to 60% of itself, and typically moves a centre by 0.1 eV, or by 0.3 for an early metal's d and 0.7 for a metal's p."}, "notes": ["Our DFT code projects the states on free atoms' orbitals, made orthogonal by Löwdin's method, and our own script averages over energy, so counts and shares are approximate.", "A shell's centre is the mean energy of the middle 80% of its filled states, over all its element's atoms, and its marks are the means around their 10% and 90% points. Its count includes its share of the bonds, so a formally empty shell has one too.", "Energies are from the valence-band top, and states are counted down to −17 eV. A shell may have gaps between its marks, so its centre is a mean and needn't be a level. Weight in a distant band can pull a mark far out, and the centre too.", "The shares of the highest filled and the lowest empty state are means over any states that are degenerate with them. Those within 0.3 eV can differ, since a flatter band nearby can outweigh that state.", "The rest of the states lies in shells that aren't named, such as most elements' outer s, or in no orbital, as between the atoms. Most metals' empty p shells aren't projected on, so their neighbours' counts and shares take in part of that weight.", "The d shell of Sm is wide enough to take in part of the neighbours' states, so its weight in the filled states can be too high.", "These states are calculated without spin–orbit coupling, which would split Rb 4p.", "The remaining notes are on the crystal's structure and ground state.", "Sm is calculated as trivalent, with its 4f electrons held in the core, so their moment and levels are left out. Its PAW file is pslibrary's, regenerated with an added f projector that was set by agreement with VASP.", "The gap in r²SCAN+rVV10 is usually too narrow, but the 4f levels that are left out, above all Pr's and Tb's, can really lie inside a wide gap, and make the real one narrower still."], "structure": {"cell": {"a": 4.132, "c": 22.868}, "sites": [["Rb", "3a", 0, 0, 0], ["Sm", "3b", 0, 0, 0.5], ["S", "6c", 0, 0, 0.2326]], "relaxed_in": "r²SCAN+rVV10", "starting_structure": "a measured one from the Crystallography Open Database"}, "values": {"filled_shells": {"Rb 4p": {"electrons_per_atom": 6.0, "centre_eV": -10.0, "lower_mark_eV": -10.6, "upper_mark_eV": -9.8}, "Sm 5d": {"electrons_per_atom": 1.8, "centre_eV": null, "lower_mark_eV": null, "upper_mark_eV": -1.0}, "S 3p": {"electrons_per_atom": 4.9, "centre_eV": -1.29, "lower_mark_eV": -2.3, "upper_mark_eV": -0.4}}, "shares_within_0.3_eV_of_the_valence_band_top_percent": {"S 3p": 95, "Sm 5d": 2, "the rest": 3}, "shares_within_0.3_eV_of_the_conduction_band_bottom_percent": {"Sm 5d": 72, "S 3p": 8, "the rest": 19}, "shares_of_the_highest_filled_state_percent": {"S 3p": 98, "the rest": 2}, "shares_of_the_lowest_empty_state_percent": {"Sm 5d": 73, "S 3p": 7, "the rest": 20}}, "ground_state": {"method": "r²SCAN+rVV10", "program": "our DFT code", "energy_above_hull_meV_per_atom": 0, "magnetic_order_without_4f_moments": "none"}, "notes_on_the_results": {"notes": ["Part of Sm 5d lies far down, among the s bands, which pull its lower mark down to −10.9 eV, and can pull its centre too, which comes out at −2.58 eV, so neither is given as a value.", "The highest energy at which Rb 4p holds most of the states is −9.50 eV, and the next band begins 6.60 eV above that."]}, "run_times": {"this_property": ["Our DFT code, r²SCAN+rVV10 single point with density of states (4 atoms, 7×7×7 k-mesh, 16×16×16 k-mesh for the density of states): 10 s on 16 vCPUs (AMD EPYC)."]}}